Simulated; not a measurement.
{"formula": "TiSn6F16", "space_group": "C2/c", "property": "electronic permittivity and Born charges", "method": {"name": "HSE06 perturbation theory, with the ions held, on the structure from r²SCAN+rVV10", "program": "dft", "known_error": "In our tests of HSE06 on 19 crystals without moments, the electronic permittivity was typically 2% from the measured one, and at worst 35% too low."}, "notes": ["The indices and the reflectance, at normal incidence, hold well below the gap and above the vibrations, and the polarisability is by Clausius and Mossotti's relation. A single permittivity is a mean over directions, and the single index and the reflectance follow from the mean electronic permittivity. The principal indices are listed lowest first, and the birefringence is their spread.", "Tensors have x along a and y in the plane of a and b, and a Born tensor is that of the atom at its site's listed position, with a row for each direction of the field. An element's sites are numbered in the structure's order.", "The structure's stability wasn't tested in HSE06.", "The values leave out spin–orbit coupling.", "The remaining notes are on the crystal's structure and ground state.", "The gap of a halide in r²SCAN+rVV10 is typically 25 to 35% too narrow, by our tests."], "values": {"electronic_permittivity": 3.13, "refractive_index": 1.77, "principal_refractive_indices": [1.745, 1.762, 1.799], "birefringence": 0.054, "reflectance_below_the_gap": 0.077, "electronic_polarisability_Å3_per_formula_unit": 36.4, "electronic_permittivity_tensor": [[3.12, 0, 0.04], [0, 3.05, 0], [0.04, 0, 3.22]], "born_charges_e": [{"site": "Ti", "mean": 5.27, "tensor": [[5.21, 0, -0.18], [0, 5.24, 0], [0.09, 0, 5.36]]}, {"site": "Sn1", "mean": 3.15, "tensor": [[3.01, 0.11, 0.02], [0.01, 3.2, -0.23], [0.06, -0.14, 3.26]]}, {"site": "Sn2", "mean": 3.01, "tensor": [[2.99, -0.09, 0.06], [-0.17, 3.02, 0.12], [-0.02, 0, 3.02]]}, {"site": "Sn3", "mean": 3.23, "tensor": [[3.24, -0.02, 0.38], [-0.02, 3.07, 0.11], [0.32, 0.07, 3.4]]}, {"site": "F1", "mean": -1.54, "tensor": [[-1.16, 0.14, 0.75], [0.09, -0.95, 0.18], [0.69, 0.21, -2.5]]}, {"site": "F2", "mean": -1.49, "tensor": [[-1.54, -0.71, -0.16], [-0.7, -1.96, -0.43], [-0.13, -0.44, -0.96]]}, {"site": "F3", "mean": -1.45, "tensor": [[-1.27, -0.62, -0.34], [-0.64, -1.9, -0.44], [-0.37, -0.44, -1.18]]}, {"site": "F4", "mean": -1.51, "tensor": [[-1.37, -0.21, -1.03], [-0.35, -1.35, -0.39], [-1.11, -0.3, -1.82]]}, {"site": "F5", "mean": -1.54, "tensor": [[-1.64, -0.6, 0.85], [-0.54, -1.44, 0.41], [0.94, 0.48, -1.54]]}, {"site": "F6", "mean": -1.54, "tensor": [[-1.54, 0.44, -0.08], [0.44, -2.03, 0.49], [-0.05, 0.54, -1.07]]}, {"site": "F7", "mean": -1.47, "tensor": [[-1.53, 0.1, -1.23], [0.11, -0.95, 0.05], [-1.28, 0.07, -1.93]]}, {"site": "F8", "mean": -1.49, "tensor": [[-1.79, 0.45, 0.88], [0.19, -1.32, -0.23], [0.91, -0.41, -1.37]]}]}, "structure": {"cell": {"a": 17.811, "b": 7.586, "c": 10.885, "beta": 90.97}, "sites": [["Ti", "4e", 0, 0.1709, 0.25], ["Sn", "8f", 0.0702, 0.331, 0.8929], ["Sn", "8f", 0.1437, 0.1048, 0.5295], ["Sn", "8f", 0.2073, 0.4103, 0.179], ["F", "8f", 0.0419, 0.1671, 0.093], ["F", "8f", 0.068, 0.346, 0.3008], ["F", "8f", 0.069, 0.0023, 0.797], ["F", "8f", 0.1307, 0.4947, 0.0116], ["F", "8f", 0.1504, 0.3594, 0.7504], ["F", "8f", 0.1607, 0.1593, 0.9541], ["F", "8f", 0.2202, 0.0068, 0.6575], ["F", "8f", 0.235, 0.1319, 0.4053]], "relaxed_in": "r²SCAN+rVV10", "starting_structure": "a calculated one from the Materials Project"}, "ground_state": {"method": "r²SCAN+rVV10", "program": "dft", "energy_above_hull_meV_per_atom": 0, "magnetic_order": "none"}, "notes_on_the_results": {"notes": ["Light that passes straight through the layers has indices of 1.745 and 1.795, which differ by 0.050."]}, "run_times": {"this_property": ["HSE06 single point (46 atoms, 9 k-points): 1.9 min on 16 vCPUs (Intel Xeon).", "HSE06 DFPT permittivity and Born charges with their ground state (46 atoms, 9 k-points, further k-points of its own for the field's response): 3.1 min on 32 vCPUs (Intel Xeon).", "Together these used 2.2 vCPU-hours."]}}